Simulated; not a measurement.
{"formula": "Y3Fe2Al3O12", "space_group": "Ia-3d", "property": "relaxed structure and formation energy", "method": {"name": "r²SCAN+U (U = 2.5 eV on Fe)", "program": "dft", "known_error": "On oxides and halides with a U in our tests, it missed measured formation enthalpies by 0.03 eV per atom and volumes by 1% on average. Its competing phases and elements may have used any of our builds. Put on one zero, their energies agreed within 0.13 meV per atom in nine of ten, but about one magnetic run in fifty ended in another state."}, "notes": ["A learned potential took the relaxation's first steps, and DFT finished it. No distortion of lower symmetry was looked for, except any that an order of spins or orbitals brings, so the crystal may be unstable against one.", "The hull is built from a list of measured and predicted phases of these elements, in the same method. Most of those were relaxed by a learned potential and then loosely by DFT, which in a few left the potential's cell as it was.", "The energies of the metals with a U, and of O₂, F₂ and Cl₂, each have a shift that is fitted to measured formation enthalpies.", "The formation energy is relative to hcp Y (ferromagnetic in r²SCAN, unlike the real metal; the moments lower that metal by about 40 meV per Y atom), Fe's fitted energy, fcc Al and O₂'s fitted energy.", "Our list of phases has no other structure of this formula, so none was compared.", "In our tests on oxides, the gap in r²SCAN with a U missed measured ones by 0.5 eV on average, and was about as often too wide as too narrow.", "r²SCAN+U can choose the wrong magnetic order, or give one to a crystal that really has none."], "values": {"formation_energy_eV_per_atom": -3.228, "energy_above_hull_meV_per_atom": 5, "band_gap_eV": 3.14, "gap_is_direct": true, "least_direct_gap_eV": 3.14, "density_g_per_cm3": 4.77, "volume_Å3_per_atom": 11.34, "magnetic_order": "antiferromagnetic", "kind_of_order_is_decided_in_this_method": true, "net_moment_μB_per_formula_unit": 0.0, "dimensions_of_bonding": 3, "is_polar": false, "nearest_neighbours_Å": {"Al–O": 1.77, "Fe–O": 2.03, "Y–O": 2.33}, "neighbours": {"Y": "8 O (4 at 2.33 and 4 at 2.43 Å)", "Fe": "6 O at 2.03 Å [FeO₆ octahedron, angles 86 to 94°]", "Al": "4 O at 1.77 Å [AlO₄ tetrahedron, angles 99 to 115°]", "O": "1 Al at 1.77 Å, 1 Fe at 2.03 Å (Al–O–Fe 127°) and 2 Y at 2.33 and 2.43 Å"}, "shortest_distances_of_other_pairs_Å": {"Y–Al": 3.05, "Y–Fe": 3.41, "Fe–Al": 3.41, "Y–Y": 3.73, "Al–Al": 3.73}, "lowest_mixture_of_other_formulas": [{"formula": "Y3Al5O12", "space_group": "Ia-3d", "share_of_atoms": 0.6, "formation_energy_eV_per_atom": -3.666, "structure_is_from": "the Materials Project"}, {"formula": "Y3Fe5O12", "space_group": "Ia-3d", "share_of_atoms": 0.4, "formation_energy_eV_per_atom": -2.583, "structure_is_from": "the Materials Project"}], "energy_above_that_mixture_meV_per_atom": 5}, "structure": {"cell": {"a": 12.197}, "sites": [["Y", "24c", 0.125, 0, 0.25], ["Fe", "16a", 0, 0, 0], ["Al", "24d", 0.375, 0, 0.25], ["O", "96h", 0.0311, 0.0549, 0.654]], "relaxed_in": "r²SCAN+U (U = 2.5 eV on Fe)", "before_relaxation": {"source": "a calculated one from the Open Quantum Materials Database", "space_group": "Ia-3d", "cell": {"a": 12.176}, "sites": [["Y", "24c", 0.125, 0, 0.25], ["Fe", "16a", 0, 0, 0], ["Al", "24d", 0.375, 0, 0.25], ["O", "96h", 0.0312, 0.0555, 0.6534]]}}, "notes_on_the_results": {"notes": ["Through its 8 O, Y shares edges with 4 Y, 4 Fe and 2 Al, and corners with 4 Al. Through its 6 O, Fe shares edges with 6 Y, and corners with 6 Al. Through its 4 O, Al shares edges with 2 Y, and corners with 4 Y and 4 Fe.", "The relaxed crystal is itself among the listed phases, one from OQMD.", "Occupations of the d shells' natural orbitals, out of 1 for each spin, with U = 2.5 eV on Fe: Fe, majority 1.00 × 3, 0.99 × 2 and minority 0.25 × 2, 0.08 × 2, 0.07.", "The band gap is direct, at Γ."]}, "run_times": {"relaxation_and_ground_state": ["The learned potential PET-OMat, first guess at the structure, which DFT may not use (80 atoms): 8 s on 4 vCPUs (Intel Xeon).", "r²SCAN+U single point, 22 runs (spin-polarised): from 9 s (80 atoms, 3×3×3 k-mesh, light settings) to 2.4 min (80 atoms, 4×4×4 k-mesh) on 16 vCPUs, summing to 13 min.", "r²SCAN+U relaxation (80 atoms, 3×3×3 k-mesh, spin-polarised, 5 steps): 19 s on 16 vCPUs (AMD EPYC).", "r²SCAN+U single point (80 atoms, 3×3×3 k-mesh, light settings): 21 s on 16 vCPUs (AMD EPYC).", "r²SCAN+U single point with band energies, 2 runs (80 atoms, 4×4×4 k-mesh, spin-polarised): 42 s (bands at 4 k-points) and 1.9 min (bands at 14 k-points) on 16 vCPUs.", "Together these used 4.5 vCPU-hours."]}}